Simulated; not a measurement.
{"formula": "LaSbP2", "space_group": "Cm", "property": "Mössbauer parameters", "of": {"nucleus": "121Sb"}, "method": {"name": "r²SCAN", "program": "dft", "known_error": "In our tests its isomer shifts missed 16 measured ones by 0.5 mm/s on average, and its quadrupole couplings missed 83 measured ones of various elements, three of them Sb's, by 10% in the median."}, "notes": ["The parameters are for atoms at rest. Velocities are for the γ ray of 37.13 keV. The coupling is eQVzz, for the ground level's tabulated quadrupole moment Q of −543 mb (Stone, IAEA, INDC(NDS)-0833, 2021).", "The isomer shift is against InSb, from the density at the nucleus by a straight line that is fitted to the measured shifts of 16 sites. In our tests that line put InSb itself at +0.47 mm/s, and not at zero. How well it ranks similar crystals hasn't been tested.", "Spin–orbit coupling is left out, which can move the gradients at and beside Sb. In our tests it moved some heavy elements' by next to nothing, and Bi's in Bi₂Se₃ by over half."], "caution": "The crystal's structure or ground state is in some doubt; see the notes after the results.", "values": {"sites": {"Sb": {"isomer_shift_mm_per_s": -1.85, "quadrupole_coupling_mm_per_s": 9.94, "Vzz_1e21_V_per_m2": -22.7, "asymmetry": 0.41, "Vzz_axis": "at 23° to its shortest bond (to P)"}}}, "structure": {"cell": {"a": 11.361, "b": 3.999, "c": 4.36, "beta": 91.62}, "sites": [["La", "2a", 0, 0, 0], ["Sb", "2a", 0.237, 0, 0.5487], ["P", "2a", 0.4525, 0, 0.4979], ["P", "2a", 0.721, 0, 0.9509]], "relaxed_in": "r²SCAN", "starting_structure": "a calculated one from the Alexandria database"}, "ground_state": {"method": "r²SCAN", "program": "dft", "energy_above_hull_meV_per_atom": 86, "magnetic_order": "none"}, "notes_on_the_results": {"notes": ["By Löwdin's projections, Sb's valence shell holds 1.65 s and 2.86 p electrons, of which the p orbital along the axis of Vzz holds 1.06 electrons, and the two across it 0.90 each on average. These counts move charge from anions to cations, so they compare only between sites with like neighbours, and to about 0.03 electron. In our tests an imbalance of under 0.2 electron followed the gradient poorly. In a few test crystals an s electron was worth about −19 mm/s of shift, and a p electron +1.", "The remaining notes are on the crystal's structure and ground state.", "The ground state's bands, in r²SCAN, touch or overlap only slightly, and that functional can close a real gap."]}, "run_times": {"this_property": ["r²SCAN single point with electric field gradients, 2 runs (4 atoms): 25 s (4,200 k-points) and 49 s (10,584 k-points) on 16 vCPUs (AMD EPYC).", "r²SCAN single point (4 atoms, 2,112 k-points): 16 s on 16 vCPUs (AMD EPYC).", "Together these used 24 vCPU-minutes."]}}